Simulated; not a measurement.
{"formula": "Rb3KF4", "space_group": "Pm-3m", "property": "refractive index and optical absorption", "method": {"name": "r²SCAN by independent particles, moved to HSE06's gap, without excitons, local fields, phonons or spin–orbit coupling", "program": "dft", "known_error": "In our tests on 54 crystals with direct gaps over 1.2 eV, it missed the refractive index measured below the gap by 3% on average, while Abbe numbers were about a quarter too high, and absorption near the edge was often only half the measured."}, "notes": ["The onsets rest on HSE06's gap, which is too narrow in such halides, and leave out excitons, which lower a real edge and so take back part of that error. In our tests on five, that gap lay from 1.5 eV under the measured edge of absorption to 0.3 above it.", "The remaining notes are on the crystal's structure and ground state.", "The gap of a halide in r²SCAN is typically 25 to 35% too narrow, by our tests."], "structure": {"cell": {"a": 5.569}, "sites": [["Rb", "3c", 0, 0.5, 0.5], ["K", "1a", 0, 0, 0], ["F", "1b", 0.5, 0.5, 0.5], ["F", "3d", 0.5, 0, 0]], "relaxed_in": "r²SCAN", "starting_structure": "a calculated one from the Alexandria database"}, "values": {"refractive_index_at_long_wavelengths": 1.42, "electronic_permittivity": 2.03, "refractive_index_at_589_nm": 1.43, "abbe_number": 94, "onset_of_direct_absorption_at_1_per_μm_eV": 7.79, "onset_above_band_gap_eV": 0.13, "onset_of_direct_absorption_at_10_per_μm_eV": 8.72, "direct_absorption_at_589_nm_per_μm": 0, "efficiency_of_an_ideal_solar_cell_0.5_μm_thick_by_direct_absorption_percent": 0.0}, "ground_state": {"method": "r²SCAN", "program": "dft", "energy_above_hull_meV_per_atom": 11, "magnetic_order": "none"}, "notes_on_the_results": {"notes": ["Every transition is moved up by 1.29 eV, which makes the least direct gap 7.66 eV, as in HSE06. That is also its band gap.", "The transition across r²SCAN's least direct gap, at Γ, is forbidden or nearly so: its Kane energy 2|p|²/m is under 0.01 eV. The first transition at that point whose mean Kane energy is 1 eV or more lies 0.12 eV higher.", "Up to 15 eV, the mean ε₂, smoothed by 0.1 eV, has peaks of 1.4 at 11.8 eV and 1.6 at 13.4 eV."]}, "run_times": {"this_property": ["HSE06 single point (8 atoms, 32 k-points): 4 s on 16 vCPUs (Intel Xeon).", "r²SCAN single point with independent-particle optics (8 atoms, 5×5×5 k-mesh, 68 bands, k·p interpolation between the k-points): 15 s on 4 vCPUs (Intel Xeon).", "r²SCAN single point with independent-particle optics (8 atoms, 5×5×5 k-mesh, 1 k-point for the optics, 22 empty bands): 6 s on 4 vCPUs (Intel Xeon).", "Together these used 2.5 vCPU-minutes."]}}